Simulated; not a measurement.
{"series": "Core levels of the products of the adsorption of the disubstituted silanes, SiH2X2, on bare cubic TaN(100), distorted", "what_changes": "the group X", "about": "These values are gathered from the members' own records, and the series may have further members that aren't given here. A pair of members is compared in the methods that have both. The methods disagree on it if two put it in opposite orders, each by more than any stated margin, and it's otherwise too close to tell if one is within that margin. Signs are counted likewise. A percentage is null where the mean size is within the margin. Agreement between methods doesn't show that they're right.", "quantities": [{"quantity": "Si 2p3/2 binding energy from the Fermi level, in eV", "methods_and_checks": ["Plane-wave PAW DFT in VASP 6.6.1, as the difference of total energies with and without a core hole, corrected on a surface for the hole's periodic images. Each functional takes the same structure, which r²SCAN+rVV10 in our DFT code relaxed, mostly from a learned potential's proposal. Each element's binding energies are tied to one measured line, so the functionals' agreement on their size shows little, and it's their changes between members that test them. The runs have a frozen core, and on our test molecules r²SCAN's 2p shifts of Al, Si, P and S were on average 6 to 7% larger than all-electron PySCF's, by up to 0.6 eV, and some metals' were off by as large a share or more. A small shift whose initial- and final-state parts nearly cancel can be off by a larger one. A member with unlike atoms of an element gives the sort that its note names. Unless the quantity names an element, that atom can be of another element from one member to the next, as the one that binds comes first. Outside metals each face has its own zero, its vacuum level, so a change of binding energy between faces includes that of their potentials, and spectra wouldn't show it as it stands. Members can differ in their site and coverage, and their own records have the known errors."], "members": [{"member": "SiH2Cl2", "note": "2p3/2 of Si in ClH2Si, bonded to 2 H and Cl, and to Ta of the surface; its own record has a doubt; its sort is unchecked against measurements. Here the slab is probably too thin or too distorted, so Ta's lines may be off by 0.8 eV, which can be most of a shift, and others are less sure.", "r²SCAN": 100.53, "RPBE": 100.5, "PBEsol": 100.48}, {"member": "SiH2I2", "note": "2p3/2 of Si in H2ISi, bonded to 2 H and I, and to Ta of the surface; its own record has a doubt; its sort is unchecked against measurements. Here the slab is probably too thin or too distorted, so Ta's lines may be off by 0.8 eV, which can be most of a shift, and others are less sure.", "r²SCAN": 100.14, "RPBE": 100.13, "PBEsol": 100.15}], "agreement": {"margin": 0.1, "all methods": {"on_each_member's_sign": {"agree": 2, "disagree": 0}, "on_each_pair's_order": {"agree": 1, "disagree": 0}}, "RPBE against r²SCAN": {"on_each_member's_sign": {"agree": 2, "disagree": 0}, "on_each_pair's_order": {"agree": 1, "disagree": 0}, "mean_difference": -0.02, "mean_absolute_difference_as_percent_of_the_mean_size": 0.0, "mean_absolute_difference_in_changes_between_members_as_percent_of_their_mean_size": 5.1}, "PBEsol against r²SCAN": {"on_each_member's_sign": {"agree": 2, "disagree": 0}, "on_each_pair's_order": {"agree": 1, "disagree": 0}, "mean_difference": -0.02, "mean_absolute_difference_as_percent_of_the_mean_size": 0.0, "mean_absolute_difference_in_changes_between_members_as_percent_of_their_mean_size": 15.4}}}, {"quantity": "shift of the named atom's line from the free molecule's, in eV", "methods_and_checks": ["Plane-wave PAW DFT in VASP 6.6.1, as the difference of total energies with and without a core hole, corrected on a surface for the hole's periodic images. Each functional takes the same structure, which r²SCAN+rVV10 in our DFT code relaxed, mostly from a learned potential's proposal. Each element's binding energies are tied to one measured line, so the functionals' agreement on their size shows little, and it's their changes between members that test them. The runs have a frozen core, and on our test molecules r²SCAN's 2p shifts of Al, Si, P and S were on average 6 to 7% larger than all-electron PySCF's, by up to 0.6 eV, and some metals' were off by as large a share or more. A small shift whose initial- and final-state parts nearly cancel can be off by a larger one. A member with unlike atoms of an element gives the sort that its note names. Unless the quantity names an element, that atom can be of another element from one member to the next, as the one that binds comes first. Outside metals each face has its own zero, its vacuum level, so a change of binding energy between faces includes that of their potentials, and spectra wouldn't show it as it stands. Members can differ in their site and coverage, and their own records have the known errors."], "members": [{"member": "SiH2Cl2", "note": "2p3/2 of Si in ClH2Si, bonded to 2 H and Cl, and to Ta of the surface; counted from free SiH2Cl2's Si bonded to 2 H and 2 Cl; its own record has a doubt; its sort is unchecked against measurements. Here the slab is probably too thin or too distorted, so Ta's lines may be off by 0.8 eV, which can be most of a shift, and others are less sure.", "r²SCAN": -5.04, "RPBE": -5.01, "PBEsol": -4.76}, {"member": "SiH2I2", "note": "2p3/2 of Si in H2ISi, bonded to 2 H and I, and to Ta of the surface; counted from free SiH2I2's Si bonded to 2 H and 2 I; its own record has a doubt; its sort is unchecked against measurements. Here the slab is probably too thin or too distorted, so Ta's lines may be off by 0.8 eV, which can be most of a shift, and others are less sure.", "r²SCAN": -4.61, "RPBE": -4.53, "PBEsol": -4.33}], "agreement": {"margin": 0.1, "all methods": {"on_each_member's_sign": {"agree": 2, "disagree": 0}, "on_each_pair's_order": {"agree": 1, "disagree": 0}}, "RPBE against r²SCAN": {"on_each_member's_sign": {"agree": 2, "disagree": 0}, "on_each_pair's_order": {"agree": 1, "disagree": 0}, "mean_difference": 0.055, "mean_absolute_difference_as_percent_of_the_mean_size": 1.1, "mean_absolute_difference_in_changes_between_members_as_percent_of_their_mean_size": 11.6}, "PBEsol against r²SCAN": {"on_each_member's_sign": {"agree": 2, "disagree": 0}, "on_each_pair's_order": {"agree": 1, "disagree": 0}, "mean_difference": 0.28, "mean_absolute_difference_as_percent_of_the_mean_size": 5.8, "mean_absolute_difference_in_changes_between_members_as_percent_of_their_mean_size": 0.0}}}, {"quantity": "shift from the substrate's own line, of a surface atom that the species has changed, in eV", "methods_and_checks": ["Plane-wave PAW DFT in VASP 6.6.1, as the difference of total energies with and without a core hole, corrected on a surface for the hole's periodic images. Each functional takes the same structure, which r²SCAN+rVV10 in our DFT code relaxed, mostly from a learned potential's proposal. Each element's binding energies are tied to one measured line, so the functionals' agreement on their size shows little, and it's their changes between members that test them. The runs have a frozen core, and on our test molecules r²SCAN's 2p shifts of Al, Si, P and S were on average 6 to 7% larger than all-electron PySCF's, by up to 0.6 eV, and some metals' were off by as large a share or more. A small shift whose initial- and final-state parts nearly cancel can be off by a larger one. A member with unlike atoms of an element gives the sort that its note names. Unless the quantity names an element, that atom can be of another element from one member to the next, as the one that binds comes first. Outside metals each face has its own zero, its vacuum level, so a change of binding energy between faces includes that of their potentials, and spectra wouldn't show it as it stands. Members can differ in their site and coverage, and their own records have the known errors."], "members": [{"member": "SiH2Cl2", "note": "4f7/2 of surface Ta bonded to 5 N, and to Cl of the species; its own record has a doubt; its sort is unchecked against measurements. Here the slab is probably too thin or too distorted, so Ta's lines may be off by 0.8 eV, which can be most of a shift, and others are less sure.", "r²SCAN": -0.07, "RPBE": -0.1, "PBEsol": -0.11}, {"member": "SiH2I2", "note": "4f7/2 of surface Ta bonded to 5 N, and to Si of the species; its own record has a doubt; its sort is unchecked against measurements. Here the slab is probably too thin or too distorted, so Ta's lines may be off by 0.8 eV, which can be most of a shift, and others are less sure.", "r²SCAN": -0.27, "RPBE": -0.31, "PBEsol": -0.33}], "agreement": {"margin": 0.1, "all methods": {"on_each_member's_sign": {"agree": 1, "disagree": 0, "too_close_to_tell": 1}, "on_each_pair's_order": {"agree": 1, "disagree": 0}}, "RPBE against r²SCAN": {"on_each_member's_sign": {"agree": 1, "disagree": 0, "too_close_to_tell": 1}, "on_each_pair's_order": {"agree": 1, "disagree": 0}, "mean_difference": -0.035, "mean_absolute_difference_as_percent_of_the_mean_size": 20.6, "mean_absolute_difference_in_changes_between_members_as_percent_of_their_mean_size": 5.0}, "PBEsol against r²SCAN": {"on_each_member's_sign": {"agree": 1, "disagree": 0, "too_close_to_tell": 1}, "on_each_pair's_order": {"agree": 1, "disagree": 0}, "mean_difference": -0.05, "mean_absolute_difference_as_percent_of_the_mean_size": 29.4, "mean_absolute_difference_in_changes_between_members_as_percent_of_their_mean_size": 10.0}}}]}